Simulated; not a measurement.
{"formula": "Sc5Rh4Si6", "space_group": "Immm", "property": "orbital make-up of the electronic states", "method": {"name": "r²SCAN, with Löwdin's projections of the states", "program": "our DFT code", "known_error": "In our tests on 61 crystals, our DFT code and VASP agreed within 0.05 eV on a centre and 1 point on a share nine times in ten, but another choice of orbitals often changes a share by 10 to 60% of itself, and typically moves a centre by 0.1 eV, or by 0.3 for an early metal's d and 0.7 for a metal's p."}, "notes": ["Our DFT code projects the states on free atoms' orbitals, made orthogonal by Löwdin's method, and our own script averages over energy, so counts and shares are approximate.", "A shell's centre is the mean energy of the middle 80% of its filled states, over all its element's atoms, and its marks are the means around their 10% and 90% points. Its count includes its share of the bonds, so a formally empty shell has one too.", "Energies are from the Fermi level, and states are counted down to −12 eV, or −17 for Sc 3d and Si 3p. A shell may have gaps between its marks, so its centre is a mean and needn't be a level. Weight in a distant band can pull a mark far out, and the centre too.", "Densities of states are of both spins, and are converged to about 5%, except beside narrow peaks and in dips. Those at the Fermi level are averaged over about 0.1 eV, so beside a steep edge they take in its tail.", "The rest of the states lies in shells that aren't named, such as most elements' outer s, or in no orbital, as between the atoms. Most metals' empty p shells aren't projected on, so their neighbours' counts and shares take in part of that weight.", "The d shell of Sc is wide enough to take in part of the neighbours' states, so its weight in the filled states and at the Fermi level can be too high."], "structure": {"cell": {"a": 3.996, "b": 9.263, "c": 13.247}, "sites": [["Sc", "2a", 0, 0, 0], ["Sc", "4h", 0, 0.1728, 0.5], ["Sc", "4i", 0, 0, 0.274], ["Rh", "8l", 0, 0.2662, 0.1704], ["Si", "4j", 0.5, 0, 0.4112], ["Si", "8l", 0, 0.366, 0.3466]], "relaxed_in": "r²SCAN", "starting_structure": "a calculated one, made by putting other elements into a structure from the Materials Project or the Crystallography Open Database and relaxing it with the learned potential PET-OMat"}, "values": {"filled_shells": {"Sc 3d": {"electrons_per_atom": 1.9, "centre_eV": -2.02, "lower_mark_eV": -6.2, "upper_mark_eV": -0.3}, "Rh 4d": {"electrons_per_atom": 8.4, "centre_eV": -3.03, "lower_mark_eV": -5.0, "upper_mark_eV": -1.2}, "Si 3p": {"electrons_per_atom": 3.0, "centre_eV": -3.35, "lower_mark_eV": -6.1, "upper_mark_eV": -0.8}}, "states_at_the_fermi_level_per_eV_per_atom": 0.45, "mean_states_per_eV_per_atom_in_ranges_from_the_fermi_level": {"−1.5 to 0 eV": 0.63, "−0.3 to 0 eV": 0.5, "0 to 0.3 eV": 0.49, "0 to 1.5 eV": 0.41}, "shares_at_the_fermi_level_percent": {"Sc 3d": 47, "Rh 4d": 23, "Si 3p": 21, "the rest": 8}, "states_at_the_fermi_level_per_eV_per_atom_of_its_element": {"Sc 3d": 0.63, "Rh 4d": 0.39, "Si 3p": 0.24}}, "ground_state": {"method": "r²SCAN", "program": "our DFT code", "energy_above_hull_meV_per_atom": 8, "magnetic_order": "none"}, "notes_on_the_results": {"notes": ["Within 1.5 eV of the Fermi level the density of states, per eV and atom and averaged over about 0.1 eV, is highest (0.76) at −1.15 eV. Within 1.5 eV of the Fermi level it is lowest (0.24) at +0.85 eV."]}, "run_times": {"this_property": ["Our DFT code, r²SCAN single point with density of states (15 atoms, 10×10×10 k-mesh, 18×18×18 k-mesh for the density of states): 2.1 min on 16 vCPUs (AMD EPYC)."]}}